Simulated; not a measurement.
{"formula": "Zr6Rh2N", "space_group": "P2_1/c", "property": "plasma frequency and Fermi velocity", "method": {"name": "r²SCAN", "program": "The DFT code and BoltzTraP2 26.3.1", "known_error": "In our tests on 28 metals, its plasma frequencies missed the measured ones by 13% in the median and were mostly too high, most of all in the magnets Fe and FeSn, at 1.7 and 2.6 times the measured."}, "notes": ["BoltzTraP2 interpolated the bands from 1276 irreducible k-points. The sums over the Fermi surface are at 300 K, without spin–orbit coupling. The plasma frequency is Drude's, unscreened. All electrons are taken to have one mean free path λ, which isn't calculated. Correlations that make electrons heavier are left out."], "values": {"plasma_frequency_eV": 1.68, "rms_fermi_velocity_1e5_m_per_s": 1.8, "resistivity_times_mean_free_path_1e-16_ohm_m2": 33.5, "lowest_plasma_frequency_eV": 1.43, "highest_plasma_frequency_eV": 1.88, "resistivity_times_mean_free_path_along_best_axis_1e-16_ohm_m2": 27.2, "resistivity_times_mean_free_path_along_worst_axis_1e-16_ohm_m2": 44.0}, "structure": {"cell": {"a": 5.948, "b": 6.404, "c": 10.679, "beta": 121.74}, "sites": [["Zr", "4e", 0.1115, 0.0222, 0.2416], ["Zr", "4e", 0.2328, 0.6916, 0.0555], ["Zr", "4e", 0.3676, 0.1841, 0.0579], ["Rh", "4e", 0.315, 0.0998, 0.7556], ["N", "2a", 0, 0, 0]], "relaxed_in": "r²SCAN", "starting_structure": "a calculated one from the Alexandria database"}, "ground_state": {"method": "r²SCAN", "program": "dft", "energy_above_hull_meV_per_atom": 54, "magnetic_order": "none"}, "notes_on_the_results": {"notes": ["The plasma frequency is 1.88 eV along b, 1.70 at 8° from c and 1.43 at 8° from the normal to the bc plane, with a root mean square of 1.68. On their own k-mesh, these sums have 0.65 states per eV and atom at the Fermi level.", "The resistivity times λ is 27.2 × 10⁻¹⁶ Ω m² along b, 33.1 at 11° from c and 44.0 at 11° from the normal to the bc plane, with a harmonic mean of 33.5."]}, "run_times": {"this_property": ["r²SCAN single point with band energies, 8 runs (18 atoms, 126 k-points): from 15 s (bands at 74 k-points) to 94 s (bands at 320 k-points) on 16 vCPUs, summing to 8.8 min.", "BoltzTraP2, band interpolation and Boltzmann transport, 4 runs (18 atoms): from 3 s (11 bands, 74 irreducible k-points) to 13 s (12 bands, 1,276 irreducible k-points) on 4 vCPUs (AMD EPYC), summing to 25 s.", "Together these used 2.4 vCPU-hours."]}}